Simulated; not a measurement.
{"formula": "Sr2SeS", "space_group": "P4/nmm", "property": "effective masses", "method": {"name": "r²SCAN+rVV10 without spin–orbit coupling or phonons, as the bare bands' conductivity masses, averaged over each edge's carriers at 300 K", "program": "The DFT code and BoltzTraP2 26.3.1", "known_error": "In our tests against HSE06 with spin–orbit coupling, r²SCAN's mean masses were 8% off for the electrons of 12 semiconductors and 13% off for the holes of nine, which were mostly too light."}, "notes": ["A carrier's mass is the harmonic mean over directions.", "The distance to the next band is the least at one k-point, among the states within 0.1 eV of the edge.", "Spin–orbit coupling splits a degenerate valence top, and can make the holes' density-of-states mass lighter.", "The remaining notes are on the crystal's structure and ground state.", "The gap in r²SCAN+rVV10 is typically 20 to 30% too narrow, by our tests."], "structure": {"origin_choice": 2, "cell": {"a": 4.339, "c": 12.253}, "sites": [["Sr", "2c", 0.25, 0.25, 0.1206], ["Sr", "2c", 0.25, 0.25, 0.6299], ["Se", "2c", 0.25, 0.25, 0.3735], ["S", "2c", 0.25, 0.25, 0.8769]], "relaxed_in": "r²SCAN+rVV10", "starting_structure": "a calculated one from the Open Quantum Materials Database"}, "values": {"electron_mass_mₑ": 0.41, "electron_masses_by_direction_mₑ": {"in the ab plane": 0.4, "along c": 0.43}, "electron_density_of_states_mass_mₑ": 0.9, "effective_density_of_conduction_states_at_300_K_per_cm3": 2.2e+19, "conduction_bottom_at": "Γ", "distance_to_the_next_conduction_band_eV": 0.0, "hole_mass_mₑ": 0.81, "hole_masses_by_direction_mₑ": {"in the ab plane": 0.6, "along c": 3.0}, "hole_density_of_states_mass_mₑ": 1.5, "effective_density_of_valence_states_at_300_K_per_cm3": 4.8e+19, "valence_top_at": "Γ", "distance_to_the_next_valence_band_eV": 0.0}, "ground_state": {"method": "r²SCAN+rVV10", "program": "dft", "energy_above_hull_meV_per_atom": 9, "magnetic_order": "none"}, "notes_on_the_results": {"notes": ["Two bands meet at the valence top, to within 5 meV."]}, "run_times": {"this_property": ["r²SCAN+rVV10 single point with band energies (8 atoms, 36 k-points, bands at 40 k-points): 11 s on 4 vCPUs (AMD EPYC).", "r²SCAN+rVV10 single point with band energies, 5 runs (8 atoms, 36 k-points): from 8 s (bands at 249 k-points) to 12 s (bands at 133 k-points) on 16 vCPUs (AMD EPYC), summing to 49 s.", "BoltzTraP2, band interpolation and Boltzmann transport (8 atoms, 7 bands, 641 irreducible k-points): 16 s on 4 vCPUs (AMD EPYC).", "Together these used 15 vCPU-minutes."]}}